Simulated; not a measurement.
{"series": "The hops that limit the travel of guests with a vacancy of O in rutile GeO2, at the charge +1", "what_changes": "the guest", "about": "These values are gathered from the members' own records, and the series may have further members that aren't given here. A pair of members is compared in the methods that have both. The methods disagree on it if two put it in opposite orders, each by more than any stated margin, and it's otherwise too close to tell if one is within that margin. Signs are counted likewise. A percentage is null where the mean size is within the margin. Agreement between methods doesn't show that they're right.", "quantities": [{"quantity": "the migration volume, in Å³", "methods_and_checks": ["Plane-wave PAW DFT, from supercells' stresses, with each method on its own lattice. This kind missed its check against measurements. The main methods missed five measured migration volumes, all small, by 93% of their mean size on average. Only one was in a host with a gap, germanium, where r²SCAN has the right sign but over twice the size. No saddle's anisotropy was checked. A migration volume can depend on the supercell's size, mostly in oxides and Ge. In r²SCAN a larger supercell changed 13 of 77 migration volumes by over 10% and 0.5 Å³, with a median of 19% among those. Ten of them were among the 32 in oxides, and two among the five in Ge."], "members": [{"member": "Cl on a site of O paired with a vacancy of O", "note": "The atom that moves most is O."}, {"member": "F on a site of O paired with a vacancy of O", "note": "The atom that moves most is F."}, {"member": "N on a site of O paired with a vacancy of O", "note": "The atom that moves most is N.", "PBEsol": 0.0}]}]}